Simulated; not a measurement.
{"formula": "AlCr2VO6", "space_group": "R3", "property": "lattice thermal conductivity", "of": {"temperature_K": 600}, "method": {"name": "the phonons' Boltzmann equation with three-phonon, four-phonon and isotope scattering but none by spins, and wave-like tunnelling between branches, on forces from r²SCAN+U", "program": "The DFT code, phono3py 4.13 and FourPhonon 1.3, with our own scripts for the force constants", "known_error": "In our test of r²SCAN near 300 K on 44 crystals that are bonded in three dimensions, it lay typically 13% above single crystals' measured values and 50% above polycrystals', and one in ten was off by a factor of 2. None of those was a metal or a magnet, or held hydrogen."}, "notes": ["The conductivity is a mean over directions, for the perfect lattice as it is at 0 K, whether or not that survives to this temperature.", "The force constants were fitted to the forces in 142 randomly displaced supercells, with Born charges found by perturbation theory with PBEsol+U, on the crystal as relaxed in that, with a U of 2.8 eV on Cr and 2.4 eV on V.", "The forces are those of the ferrimagnetic state that was calculated, at 0 K. Heat that the spins carry is left out, and so is their scattering of phonons. That scattering would lower the lattice's part, above all where the spins are disordered. In our test at 300 K, MnF₂, MnO and MnTe, and NiO and Fe₂O₃ with a U, came out at 0.7 to 1.4 times their measured conductivities, but Cr₂O₃ at 3.4 times.", "The strongest bonds set the cubic forces' share, which says little of a loosely held atom.", "The carriers' medians are weighted by the heat that each mode carries, and that of the free path needn't be the product of the other two. These medians follow whichever modes still carry the heat, so more scattering can raise them.", "Branches are counted from the lowest at each wavevector.", "The phonons' mesh has 1,089 wavevectors, and a listed mode's share of the heat is that of all its equivalent wavevectors together. The modes nearest Γ also stand for the longer waves that the mesh misses, so their shares, and those of the lowest frequencies, depend on the mesh.", "Tunnelling between branches is in the conductivity, and is left out of the shares of the heat and of the medians.", "The crystal is taken as perfectly ordered, and any mixing of its elements on one kind of site, as in a solid solution, would usually lower the conductivity, and greatly if their masses differ widely.", "An element's sites are numbered in the order in which the structure lists them.", "The heat capacity and the diffusivity too are the vibrations' alone.", "Wavevectors q are in the reciprocal axes of the conventional cell.", "The remaining notes are on the crystal's structure and ground state.", "In our tests on oxides, the gap in r²SCAN with a U missed measured ones by 0.5 eV on average, and was about as often too wide as too narrow.", "r²SCAN+U can choose the wrong magnetic order, or give one to a crystal that really has none."], "caution": "The crystal's structure or ground state is in some doubt; see the notes after the results.", "structure": {"cell": {"a": 4.936, "c": 13.55}, "sites": [["Al", "3a", 0, 0, 0], ["Cr", "3a", 0, 0, 0.1987], ["Cr", "3a", 0, 0, 0.6984], ["V", "3a", 0, 0, 0.4999], ["O", "9b", -0.0002, 0.7016, 0.0981], ["O", "9b", 0.0133, 0.3603, 0.2693]], "relaxed_in": "r²SCAN+U (U = 1 eV on Cr and 1 eV on V)", "starting_structure": "a calculated one from the Alexandria database"}, "values": {"conductivity_W_per_m_K": 11, "conductivity_by_axis_W_per_m_K": {"a": 10, "b": 10, "c": 12}, "isotopically_pure_conductivity_W_per_m_K": 11, "conductivity_in_100_nm_grains_W_per_m_K": 7.8, "conductivity_by_axis_within_one_100_nm_grain_W_per_m_K": {"a": 7.6, "b": 7.6, "c": 8.1}, "frequency_below_which_heat_is_carried_in_100_nm_grains_cm-1": {"50%": 145, "90%": 295}, "percent_of_heat_by_the_lowest_three_branches_in_100_nm_grains": 78, "lattice_thermal_diffusivity_mm2_per_s": 2.8, "isochoric_heat_capacity_MJ_per_m3_K": 3.94, "heat_carriers": {"median_free_path_nm": 26, "median_speed_km_per_s": 4.8, "median_lifetime_ps": 4.6, "percent_of_heat_capacity_that_carries_half_the_heat": 0.91}, "frequency_below_which_heat_is_carried_cm-1": {"50%": 117, "90%": 265}, "percent_of_heat_by_frequency_cm-1": {"0 to 50": 7, "50 to 100": 35, "100 to 150": 22, "150 to 200": 16, "200 to 250": 8, "250 to 300": 5, "300 to 350": 2, "over 350": 4}, "percent_of_heat_by_branch": {"1": 31, "2": 26, "3": 27, "4": 3, "5": 1, "6": 2, "7 to 30": 9}, "modes_that_carry_the_most_heat": [{"branch": 3, "at": "q = (1/11, 0, 0)", "equivalent_wavevectors": 6, "frequency_cm-1": 64, "speed_km_per_s": 8.9, "lifetime_ps": 20, "percent_of_heat": 6.0}, {"branch": 3, "at": "q = (0, 0, 1/3)", "equivalent_wavevectors": 2, "frequency_cm-1": 72, "speed_km_per_s": 8.6, "lifetime_ps": 30, "percent_of_heat": 3.7}, {"branch": 1, "at": "q = (1/11, 0, 0)", "equivalent_wavevectors": 6, "frequency_cm-1": 35, "speed_km_per_s": 4.9, "lifetime_ps": 35, "percent_of_heat": 3.2}, {"branch": 1, "at": "q = (1/11, 0, 1/3)", "equivalent_wavevectors": 6, "frequency_cm-1": 52, "speed_km_per_s": 4.8, "lifetime_ps": 36, "percent_of_heat": 3.1}, {"branch": 2, "at": "q = (1/11, 0, 0)", "equivalent_wavevectors": 6, "frequency_cm-1": 38, "speed_km_per_s": 5.3, "lifetime_ps": 26, "percent_of_heat": 2.7}, {"branch": 1, "at": "q = (0, 1/11, 1/3)", "equivalent_wavevectors": 6, "frequency_cm-1": 53, "speed_km_per_s": 4.8, "lifetime_ps": 30, "percent_of_heat": 2.6}, {"branch": 2, "at": "q = (0, 1/11, 1/3)", "equivalent_wavevectors": 6, "frequency_cm-1": 55, "speed_km_per_s": 5.1, "lifetime_ps": 20, "percent_of_heat": 2.0}, {"branch": 3, "at": "q = (1/11, 0, 1/3)", "equivalent_wavevectors": 6, "frequency_cm-1": 97, "speed_km_per_s": 8.7, "lifetime_ps": 6.7, "percent_of_heat": 1.9}], "heat_capacity_weighted_anharmonic_linewidth_percent_of_frequency": 1.8, "cubic_forces_at_classical_thermal_displacements_percent_of_harmonic": 18, "four_phonon_percent_of_heat_carrying_phonons_scattering": 5, "tunnelling_percent_of_conductivity": 5}, "ground_state": {"method": "r²SCAN+U", "program": "dft", "energy_above_hull_meV_per_atom": 17, "magnetic_order": "ferrimagnetic", "kind_of_order_is_decided_in_this_method": false}, "notes_on_the_results": {"notes": ["The conductivity would be 5% higher without four-phonon scattering, and unchanged in the relaxation-time approximation.", "Our own correction for the longest sound waves, which phono3py's mesh samples poorly, gives 12% of the conductivity.", "The grains' walls are taken to scatter every phonon. The conductivity in grains includes 0.55 W/(m K) of tunnelling, which was calculated again with the walls' scattering added to the modes' widths. The values by axis within one grain include tunnelling.", "Tunnelling isn't calculated again for the mean values without four-phonon scattering and with one isotope of each element, but is held at 0.55 W/(m K).", "By the fitted force constants, the lowest optical mode at Γ is 253 cm⁻¹, moving the atoms mostly along c, with 48% of its kinetic energy on Cr (35% on Cr1 and 13% on Cr2), 37% on V and 10% on Al; and the lowest mode of the waves that double the cell, at q = (0, 1/2, 1), is 165 cm⁻¹, with 38% of its kinetic energy on Cr (21% on Cr2 and 17% on Cr1), 28% on V and 27% on O (14% on O2 and 13% on O1). A mode can be low because its atoms are heavy, so these shares needn't show which atom is held most loosely.", "A separate calculation of its harmonic spectrum, by frozen waves, found no imaginary mode at its own wavevectors.", "The remaining notes are on the crystal's structure and ground state.", "The magnetic order is undecided, since the lowest states are too close to rank with confidence.", "The gap depends on the order: in r²SCAN+U and on the same k-points, another state, with opposed spins and no net moment, has a gap that is 0.08 eV narrower."]}, "run_times": {"this_property": ["Drawing of randomly displaced supercells: 2 s on 4 vCPUs (Intel Xeon).", "r²SCAN+U single point, 146 runs (spin-polarised): from 14 s (30 atoms, 18 k-points) to 84 s (50 atoms, 50 k-points) on 16 vCPUs (AMD EPYC), summing to 61 min.", "PBEsol+U single point, 5 runs (10 atoms, spin-polarised): from 4 s (4×4×4 k-mesh, light settings) to 13 s (432 k-points) on 4 vCPUs (AMD EPYC), summing to 38 s.", "PBEsol+U search for the lowest filling of the orbitals, 2 runs (10 atoms, 3×3×3 k-mesh, spin-polarised, light settings): 3 to 14 s each on 4 vCPUs (AMD EPYC).", "PBEsol+U relaxation (10 atoms, 100 k-points, spin-polarised, 5 steps): 16 s on 4 vCPUs (AMD EPYC).", "PBEsol+U single point with band energies (10 atoms, 432 k-points, bands at 141 k-points, spin-polarised): 12 s on 16 vCPUs (AMD EPYC).", "PBEsol+U single point with band energies, 2 runs (10 atoms, 432 k-points, spin-polarised): 20 s (bands at 19 k-points) and 30 s (bands at 57 k-points) on 4 vCPUs (AMD EPYC).", "PBEsol+U DFPT permittivity and Born charges with their ground state (10 atoms, 196 k-points, further k-points of its own for the field's response, spin-polarised): 22 s on 16 vCPUs (AMD EPYC).", "phono3py and FourPhonon, phonon Boltzmann transport with three-phonon scattering and randomly sampled four-phonon processes, after a fit of force constants to given forces (10 atoms, 1,089 three-phonon q-points): 4.2 min on 16 vCPUs (AMD EPYC).", "Together these used 18 vCPU-hours."]}}